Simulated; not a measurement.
{"formula": "SrAsSe2F", "space_group": "P4/nmm", "property": "one free layer's structure and bands, and the energy to peel it off the crystal", "method": {"name": "r²SCAN+rVV10, with HSE06 for the gap that is marked so", "program": "dft", "known_error": "In our tests its exfoliation energies lay within the wide scatter of measurements for three crystals and 35% under the one measurement for a fourth, the gaps of 11 monolayers were on average a fifth narrower than tunnelling spectra give on a substrate (which itself narrows them), and the ionisation energies of three dichalcogenides were within 0.15 eV of the usual values on a substrate, so that with the narrow gaps their affinities came out 0.4 to 0.6 eV too large, while wide-gap BN's ionisation energy was 1.5 eV too small. Those tests were all without HSE06."}, "notes": ["The layer's values leave out spin–orbit coupling.", "The layer was relaxed with about 14 Å of vacuum between its images, keeping its symmetry, and wasn't tested for distortions or unstable vibrations. Its cell is converged to about 0.3% by its stress, with any steps made between relaxations in fixed cells.", "The space group and the ground state are the bulk crystal's, as are the sizes of the errors in the later notes, though their warnings about the method hold for the layer too."], "caution": "Some of these results are doubtful; see the notes after them.", "values": {"exfoliation_energy_meV_per_Å2": 30.7, "exfoliation_energy_meV_per_atom": 48, "layer_band_gap_eV": 0.28, "layer_gap_is_direct": true, "layer_valence_top_at": "X", "layer_conduction_bottom_at": "X", "layer_band_gap_hse06_eV": 0.41, "layer_ionisation_energy_eV": 5.69, "layer_electron_affinity_eV": 5.41, "layer_magnetic_order": "none", "layer_thickness_between_outermost_nuclei_Å": 11.23, "layer_strain_when_freed_percent": -0.2, "layer_spacing_in_the_crystal_Å": 14.12, "shortest_contact_between_layers_Å": 3.32}, "structure": {"free_layer": {"layer_group_in_its_standard_setting": "p4/nmm", "cell": {"a": 3.926, "b": 3.926, "gamma": 90.0}, "columns": ["element", "x", "y", "height_Å"], "atoms": [["Sr", 0.5, 0.5, -1.475], ["Sr", 0.0, 0.0, 1.475], ["As", 0.0, 0.0, -5.189], ["As", 0.5, 0.5, 5.189], ["Se", 0.5, 0.5, -5.614], ["Se", 0.0, 0.0, -2.858], ["Se", 0.5, 0.5, 2.858], ["Se", 0.0, 0.0, 5.614], ["F", 0.0, 0.5, 0.0], ["F", 0.5, 0.0, 0.0]], "relaxed_in": "r²SCAN+rVV10"}, "bulk_crystal": {"origin_choice": 2, "cell": {"a": 3.935, "c": 14.116}, "sites": [["Sr", "2c", 0.25, 0.25, 0.1041], ["As", "2c", 0.25, 0.25, 0.6311], ["Se", "2c", 0.25, 0.25, 0.3962], ["Se", "2c", 0.25, 0.25, 0.7973], ["F", "2a", 0.75, 0.25, 0]], "relaxed_in": "r²SCAN+rVV10", "starting_structure": "a calculated one from the Alexandria database"}}, "ground_state": {"method": "r²SCAN+rVV10", "program": "dft", "energy_above_hull_meV_per_atom": 58, "magnetic_order": "none"}, "notes_on_the_results": {"notes": ["Where the edges lie is less sure than the gap, since other valleys may come close.", "In HSE06, by the DFT code, at the same positions and without spin–orbit coupling, the layer's gap is 0.41 eV, direct or nearly so. The crystal's gap in HSE06 is 0.51 eV.", "The shortest contact between the crystal's layers is As–Se, which may be partly a chemical bond, unlike those in the van der Waals crystals of our tests.", "The remaining notes are on the crystal's structure and ground state.", "In r²SCAN+rVV10, a gap as narrow as this crystal's is often half the real one, or less."]}, "run_times": {"this_property": ["r²SCAN+rVV10 single point, 7 runs (10 atoms): from 13 s (64 k-points, cell with vacuum) to 25 s (192 k-points) on 4 vCPUs (AMD EPYC), summing to 2.1 min.", "r²SCAN+rVV10 single point (10 atoms, 192 k-points): 9 s on 16 vCPUs (AMD EPYC).", "r²SCAN+rVV10 relaxation in a fixed cell, 3 runs (10 atoms, 64 k-points, cell with vacuum, 5 steps): 9 to 11 s each on 16 vCPUs (AMD EPYC), summing to 29 s.", "r²SCAN+rVV10 single point with band energies, 3 runs (10 atoms, 64 k-points, cell with vacuum): from 8 s (bands at 39 k-points) to 12 s (bands at 62 k-points) on 16 vCPUs (AMD EPYC), summing to 31 s.", "r²SCAN+rVV10 single point with band energies, 3 runs (10 atoms, 64 k-points, cell with vacuum): from 12 s (bands at 1 k-point) to 14 s (bands at 5 k-points) on 4 vCPUs (AMD EPYC), summing to 40 s.", "HSE06 single point with band energies, 42 runs (10 atoms): from 21 s to 40 s (both of those: 50 k-points, bands at 7 k-points) on 16 vCPUs (AMD EPYC), summing to 21 min.", "Together these used 6.1 vCPU-hours."]}}